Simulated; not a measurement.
{"formula": "HfNiBC", "space_group": "P4/nmm", "property": "orbital make-up of the electronic states", "method": {"name": "r²SCAN, with Löwdin's projections of the states", "program": "our DFT code", "known_error": "In our tests on 61 crystals, our DFT code and VASP agreed within 0.05 eV on a centre and 1 point on a share nine times in ten, but another choice of orbitals often changes a share by 10 to 60% of itself, and typically moves a centre by 0.1 eV, or by 0.3 for an early metal's d and 0.7 for a metal's p."}, "notes": ["Our DFT code projects the states on free atoms' orbitals, made orthogonal by Löwdin's method, and our own script averages over energy, so counts and shares are approximate.", "A shell's centre is the mean energy of the middle 80% of its filled states, over all its element's atoms, and its marks are the means around their 10% and 90% points. Its count includes its share of the bonds, so a formally empty shell has one too.", "Energies are from the Fermi level, and states are counted down to −12 eV, or −17 for Hf 5d, B 2p and C 2p. A shell may have gaps between its marks, so its centre is a mean and needn't be a level. Weight in a distant band can pull a mark far out, and the centre too.", "Densities of states are of both spins, and are converged to about 5%, except beside narrow peaks and in dips. Those at the Fermi level are averaged over about 0.1 eV, so beside a steep edge they take in its tail.", "The rest of the states lies in shells that aren't named, such as most elements' outer s, or in no orbital, as between the atoms. Most metals' empty p shells aren't projected on, so their neighbours' counts and shares take in part of that weight.", "These states are calculated without spin–orbit coupling, which would split Hf 5d."], "structure": {"origin_choice": 2, "cell": {"a": 3.342, "c": 7.454}, "sites": [["Hf", "2c", 0.25, 0.25, 0.3422], ["Ni", "2a", 0.75, 0.25, 0], ["B", "2c", 0.25, 0.25, 0.8388], ["C", "2c", 0.25, 0.25, 0.6346]], "relaxed_in": "r²SCAN", "starting_structure": "a calculated one from the Alexandria database"}, "values": {"filled_shells": {"Hf 5d": {"electrons_per_atom": 2.8, "centre_eV": -4.43, "lower_mark_eV": null, "upper_mark_eV": -1.0}, "Ni 3d": {"electrons_per_atom": 8.7, "centre_eV": -2.78, "lower_mark_eV": -5.1, "upper_mark_eV": -1.3}, "B 2p": {"electrons_per_atom": 2.7, "centre_eV": -5.28, "lower_mark_eV": null, "upper_mark_eV": -1.9}, "C 2p": {"electrons_per_atom": 3.4, "centre_eV": -4.5, "lower_mark_eV": -7.7, "upper_mark_eV": -1.8}}, "states_at_the_fermi_level_per_eV_per_atom": 0.49, "mean_states_per_eV_per_atom_in_ranges_from_the_fermi_level": {"−1.5 to 0 eV": 0.32, "−0.3 to 0 eV": 0.43, "0 to 0.3 eV": 0.44, "0 to 1.5 eV": 0.31}, "shares_at_the_fermi_level_percent": {"Ni 3d": 42, "Hf 5d": 26, "B 2p": 12, "C 2p": 8, "the rest": 11}, "states_at_the_fermi_level_per_eV_per_atom_of_its_element": {"Hf 5d": 0.52, "Ni 3d": 0.83, "B 2p": 0.24, "C 2p": 0.15}}, "ground_state": {"method": "r²SCAN", "program": "our DFT code", "energy_above_hull_meV_per_atom": 32, "magnetic_order": "none"}, "notes_on_the_results": {"notes": ["Part of Hf 5d lies far down, among the s bands, which pull its lower mark down to −10.7 eV, so that isn't given as a value.", "Part of B 2p lies far down, among the s bands, which pull its lower mark down to −10.2 eV, so that isn't given as a value.", "Within 1.5 eV of the Fermi level the density of states, per eV and atom and averaged over about 0.1 eV, is highest (0.85) at the lower end of that range. Within 1.5 eV of the Fermi level it is lowest (0.12) at −0.70 eV."]}, "run_times": {"this_property": ["Our DFT code, r²SCAN single point with density of states (8 atoms, 605 k-points, 3,600-point k-mesh for the density of states): 15 s on 16 vCPUs (AMD EPYC)."]}}